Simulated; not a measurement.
{"formula": "KAs2", "space_group": "C2/m", "property": "band gap under pressure", "method": {"name": "r²SCAN+rVV10, from cells of slightly less and more volume with the shape and atoms relaxed, at 0 K", "program": "dft", "known_error": "In our tests of r²SCAN on nine mostly stiff crystals without moments, the gap's dE/d ln V was on average 1.0 eV from the measured one and its dE/dP 7 meV per GPa, though a soft crystal's error per GPa can be many times that."}, "caution": "The crystal's structure or ground state is in some doubt; see the notes after the results.", "structure": {"cell": {"a": 12.946, "b": 3.631, "c": 8.913, "beta": 125.53}, "sites": [["K", "4i", 0.1894, 0, 0.1828], ["As", "4i", 0.0682, 0, 0.4447], ["As", "4i", 0.4694, 0, 0.2203]], "relaxed_in": "r²SCAN+rVV10", "starting_structure": "a calculated one from the Alexandria database"}, "values": {"gap_slope_with_pressure_meV_per_GPa": 75.4, "gap_slope_with_log_volume_eV": -1.92, "least_direct_gap_slope_with_log_volume_eV": -1.87, "hydrostatic_bulk_modulus_GPa": 25.4}, "ground_state": {"method": "r²SCAN+rVV10", "program": "dft", "energy_above_hull_meV_per_atom": 19, "band_gap_eV": 0.75, "magnetic_order": "none"}, "notes_on_the_results": {"notes": ["With 2% less and more volume (steps of 0.02 in ln V), and the shape and atoms relaxed, the pressure changes by +0.53 and −0.49 GPa, which is a bulk modulus of 25.4 GPa. Each 1% of volume changes a by 0.46%, b by 0.19% and c by 0.28%, and the angles too.", "The r²SCAN+rVV10 gap changes by +38 meV when squeezed and by −39 meV when stretched, so dE/d ln V is −1.92 eV and dE/dP is 75.4 meV per GPa.", "The least direct gap changes by +36 meV when squeezed and by −39 meV when stretched, so its dE/d ln V is −1.87 eV and its dE/dP is 73.5 meV per GPa.", "The remaining notes are on the crystal's structure and ground state.", "At its size, the gap in r²SCAN+rVV10 is typically 20 to 40% too narrow, by our tests, and can be under half the real one."]}, "run_times": {"this_property": ["r²SCAN+rVV10 relaxation in a fixed cell, 7 runs (6 atoms, 240 k-points): from 5 s (5 steps) to 24 s (4 steps) on 16 vCPUs, summing to 85 s.", "r²SCAN+rVV10 single point with band energies, 3 runs (6 atoms, 135 k-points, bands at 67 k-points): 15 s each on 4 vCPUs (Intel Xeon), summing to 45 s.", "Together these used 26 vCPU-minutes."]}}